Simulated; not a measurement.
{"formula": "RbScGeS4", "space_group": "P2_1/m", "property": "spin–orbit splittings at the band edges", "method": {"name": "r²SCAN with spin–orbit coupling", "program": "dft", "known_error": "In our tests on 11 semiconductors with no atom heavier than tellurium, r²SCAN's split-off energies were typically 5% under the measured ones (in Carrier and Wei, arXiv:cond-mat/0403409), while its gaps are usually too narrow, and its spin splittings have had only one test against measurement (Sakano et al., arXiv:1205.3005)."}, "notes": ["The bands, and so the gap, were made self-consistent with spin–orbit coupling, with no atom moved.", "The crystal has an inversion, which with time reversal keeps every level twofold, so no band's spins are split.", "Coordinates of k are in the reciprocal axes of the conventional cell.", "The remaining notes are on the crystal's structure and ground state.", "The gap in r²SCAN+rVV10 is typically 20 to 30% too narrow, by our tests."], "values": {"r²SCAN_gap_without_the_coupling_eV": 1.97, "r²SCAN_gap_with_the_coupling_eV": 1.97, "valence_top_at": "near k = (0.25, 0, −0.21)", "conduction_bottom_at": "zone-boundary point k = (0.5, 0, −0.5)", "valence_spin_splitting_meV": 0, "valence_spin_splitting_coefficient_α_eV_Å": 0, "conduction_spin_splitting_meV": 0, "conduction_spin_splitting_coefficient_α_eV_Å": 0}, "structure": {"cell": {"a": 6.209, "b": 6.622, "c": 8.864, "beta": 109.09}, "sites": [["Rb", "2e", 0.2549, 0.25, 0.4466], ["Sc", "2e", 0.2818, 0.25, 0.9518], ["Ge", "2e", 0.7301, 0.25, 0.8407], ["S", "2e", 0.9314, 0.25, 0.6807], ["S", "2e", 0.971, 0.25, 0.0821], ["S", "4f", 0.4845, 0.5044, 0.8067]], "relaxed_in": "r²SCAN+rVV10", "starting_structure": "a calculated one from the Alexandria database"}, "ground_state": {"method": "r²SCAN+rVV10", "program": "dft", "energy_above_hull_meV_per_atom": 39, "magnetic_order": "none"}, "notes_on_the_results": {"notes": ["Without the coupling, neither edge is a threefold level that lies clear of the other bands, so no split-off energy is given."]}, "run_times": {"this_property": ["r²SCAN single point (14 atoms, 24 k-points): 6 s on 4 vCPUs (Intel Xeon).", "r²SCAN single point (14 atoms, 120 k-points): 6 s on 16 vCPUs (Intel Xeon).", "r²SCAN single point with band energies (14 atoms, 24 k-points, bands at 76 k-points): 16 s on 16 vCPUs (Intel Xeon).", "r²SCAN single point with band energies (14 atoms, 24 k-points, bands at 26 k-points): 12 s on 4 vCPUs (Intel Xeon).", "r²SCAN+SOC single point with band energies (14 atoms, 24 k-points, with a search for the band edges over many further k-points): 21 s on 16 vCPUs (Intel Xeon).", "Together these used 13 vCPU-minutes."]}}